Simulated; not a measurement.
{"material": "amorphous Y₀.₉Hf₀.₁O₁.₅₅ on InAs", "family": "amorphous insulators on silicon, germanium and other cubic channels", "design": {"channel": "InAs", "host": "Y", "guest": "Hf", "share": 0.1, "nitrogen": 0}, "what": "one cell of amorphous Y₀.₉Hf₀.₁O₁.₅₅", "formula": "Hf4Y36O62", "method": "Quenched from the melt with the learned potential PET-MAD, which also gave the vibrations, and relaxed with its cell in r²SCAN (our DFT code). The gap with vibrations is from one snapshot, so its difference from the gap at rest is noisy. A gap is at Γ. It passes over one filled level for every 20 anions, and up to as many empty ones that are spread over fewer than ten atoms. The optical permittivity is from r²SCAN in VASP.", "check_against_measurements": {"summary": "This method failed its check, against internal photoemission from one group on 12 channels and photoemission from seven groups on silicon. Between channels, a change in the insulator's conduction edge over the channel's valence edge was 0.68 eV off (root mean square), where 0.5 was allowed and predicting no change gives 0.70. A change of insulator was 0.69 eV off for electrons, against 0.64, and 0.87 for holes, against 0.92. Without silica, both were about twice as far off as predicting no change. Against internal photoemission, the conduction edges of insulators other than silica lay 0.5 eV too low on silicon, on average, and 0.5 eV too high on germanium. Barriers for holes were 0.7 eV too high on average, and Al₂O₃'s and HfO₂'s on silicon 0.9 to 2.3 eV too high. Nine of the alloy channels weren't compared, SiGe among them. The channel's gap, which the barrier for electrons subtracts, is unchecked, as are the density, the permittivity and the bonds.", "properties": {}}, "caveats": ["By our own rule, a cell is partly crystallised if its cations' strongest Bragg peak is over half a perfect crystal's. Glassy ones have 0.15 to 0.4 of it, and some lie between.", "The hybrid's gaps of these glasses can miss those of real films by about 2 eV either way. Silica's is 9.9 eV against a measured 8.9 (Afanas'ev and Stesmans, 2000)."], "quench_ps": 13.8, "partly_crystallised": false, "density_g_cm3": 5.334, "optical_permittivity_zz": 3.805, "gap_ev": {"r2scan": 4.326, "hse06": 5.3, "dielectric_dependent_pbe0": 6.146, "dielectric_dependent_pbe0_with_vibrations": 5.97}, "cations": {"Hf": {"anions_around": 5.25, "median_bond_angstrom": 2.053}, "Y": {"anions_around": 6.278, "median_bond_angstrom": 2.286}}, "largest_force_left_ev_angstrom": 0.038, "structure_from_learned_potential": {"lattice_angstrom": [[11.532, 0.0, 0.0], [0.0, 11.532, 0.0], [0.0, 0.0, 11.532]], "sites_fractional": [["O", 0.2143, 0.698, 0.0341], ["Y", 0.5679, 0.4761, 0.1473], ["Y", 0.5067, 0.2308, 0.6843], ["Y", 0.9014, 0.4159, 0.106], ["O", 0.1412, 0.0465, 0.3636], ["O", 0.64, 0.141, 0.565], ["O", 0.0764, 0.5031, 0.1136], ["Y", 0.5701, 0.8753, 0.1968], ["Y", 0.9496, 0.174, 0.9861], ["Y", 0.2424, 0.1579, 0.4884], ["O", 0.2627, 0.5525, 0.294], ["O", 0.8589, 0.222, 0.3693], ["Y", 0.1519, 0.4771, 0.4402], ["Y", 0.2141, 0.3772, 0.1839], ["O", 0.7471, 0.5195, 0.1006], ["O", 0.4014, 0.3607, 0.2484], ["O", 0.3625, 0.8075, 0.5733], ["O", 0.595, 0.1984, 0.3183], ["Y", 0.4257, 0.4428, 0.4294], ["O", 0.5669, 0.066, 0.1242], ["Y", 0.8076, 0.9023, 0.4877], ["Hf", 0.6544, 0.6133, 0.3768], ["O", 0.5967, 0.3813, 0.804], ["O", 0.8699, 0.1114, 0.8289], ["O", 0.3792, 0.8965, 0.0867], ["Y", 0.4337, 0.4247, 0.8987], ["O", 0.9373, 0.7264, 0.1439], ["Y", 0.907, 0.6123, 0.5052], ["O", 0.9199, 0.0652, 0.1446], ["Y", 0.7338, 0.0585, 0.7131], ["O", 0.2806, 0.3865, 0.0114], ["O", 0.3746, 0.12, 0.3312], ["Y", 0.2793, 0.9743, 0.2324], ["O", 0.7668, 0.8715, 0.6774], ["O", 0.982, 0.7931, 0.5562], ["O", 0.6074, 0.6817, 0.2189], ["O", 0.1227, 0.301, 0.3626], ["Y", 0.2136, 0.3743, 0.6916], ["O", 0.5789, 0.8221, 0.987], ["O", 0.2991, 0.5213, 0.7998], ["O", 0.311, 0.1524, 0.1121], ["Y", 0.3721, 0.6565, 0.6871], ["Y", 0.6928, 0.3088, 0.4449], ["O", 0.7867, 0.2488, 0.1051], ["Y", 0.2422, 0.2071, 0.9349], ["O", 0.3238, 0.0329, 0.8737], ["Hf", 0.941, 0.8951, 0.184], ["O", 0.7733, 0.727, 0.4294], ["O", 0.6732, 0.9654, 0.3592], ["Hf", 0.458, 0.2065, 0.1921], ["O", 0.3001, 0.3351, 0.5218], ["O", 0.511, 0.6241, 0.4625], ["Y", 0.1599, 0.5337, 0.9389], ["O", 0.4806, 0.5656, 0.012], ["O", 0.8109, 0.331, 0.639], ["O", 0.4318, 0.8857, 0.3294], ["O", 0.0241, 0.5963, 0.8315], ["O", 0.7554, 0.4999, 0.4742], ["O", 0.9475, 0.9232, 0.3537], ["Y", 0.3527, 0.7258, 0.4106], ["O", 0.8702, 0.361, 0.9284], ["O", 0.0624, 0.8757, 0.8126], ["O", 0.1129, 0.2059, 0.6334], ["O", 0.5339, 0.3119, 0.0505], ["O", 0.4002, 0.0969, 0.5846], ["Y", 0.5205, 0.0507, 0.435], ["Y", 0.1154, 0.6662, 0.2063], ["Y", 0.9317, 0.7472, 0.7655], ["Y", 0.4991, 0.0042, 0.9429], ["O", 0.1001, 0.0861, 0.9164], ["O", 0.1113, 0.9097, 0.132], ["Y", 0.1853, 0.8992, 0.9497], ["Y", 0.7369, 0.1023, 0.2182], ["O", 0.5496, 0.3735, 0.5598], ["Y", 0.7587, 0.7104, 0.0694], ["O", 0.0227, 0.5846, 0.3615], ["Y", 0.6899, 0.2799, 0.9375], ["O", 0.8344, 0.5892, 0.6869], ["O", 0.0385, 0.4415, 0.5918], ["Y", 0.9494, 0.252, 0.5449], ["Y", 0.0191, 0.1672, 0.2765], ["O", 0.6066, 0.1429, 0.8408], ["Y", 0.6405, 0.784, 0.7961], ["O", 0.3526, 0.2791, 0.7902], ["O", 0.9032, 0.061, 0.5853], ["O", 0.1042, 0.3541, 0.8444], ["O", 0.7968, 0.7419, 0.8939], ["O", 0.5534, 0.6296, 0.7311], ["O", 0.1732, 0.9791, 0.5919], ["Y", 0.6696, 0.4913, 0.663], ["O", 0.3338, 0.7906, 0.8279], ["O", 0.2924, 0.5696, 0.5351], ["O", 0.7651, 0.893, 0.1508], ["Y", 0.9398, 0.4401, 0.7678], ["Y", 0.3993, 0.7293, 0.9947], ["Hf", 0.0917, 0.8976, 0.4623], ["O", 0.1875, 0.8072, 0.3509], ["O", 0.0546, 0.2692, 0.1218], ["Y", 0.0364, 0.0468, 0.7307], ["O", 0.601, 0.4491, 0.329], ["O", 0.5393, 0.9404, 0.7613], ["Y", 0.3512, 0.9461, 0.6969]]}, "structure_after_r2scan": {"lattice_angstrom": [[11.572, -0.273, 0.063], [-0.273, 11.573, 0.267], [0.063, 0.267, 11.418]], "sites_fractional": [["O", 0.207, 0.6965, 0.0249], ["Y", 0.5551, 0.482, 0.1493], ["Y", 0.5058, 0.2249, 0.6922], ["Y", 0.8868, 0.4317, 0.1016], ["O", 0.1467, 0.0475, 0.3617], ["O", 0.6377, 0.1444, 0.5685], ["O", 0.0711, 0.4987, 0.1145], ["Y", 0.571, 0.8817, 0.197], ["Y", 0.9618, 0.1938, 0.9756], ["Y", 0.2444, 0.1556, 0.4905], ["O", 0.2652, 0.5605, 0.2849], ["O", 0.8605, 0.2185, 0.3657], ["Y", 0.1524, 0.4791, 0.4385], ["Y", 0.2176, 0.3863, 0.1852], ["O", 0.7394, 0.5283, 0.1129], ["O", 0.4014, 0.3584, 0.2481], ["O", 0.3674, 0.8097, 0.5698], ["O", 0.6004, 0.2005, 0.3188], ["Y", 0.4266, 0.4425, 0.4327], ["O", 0.5778, 0.0739, 0.1236], ["Y", 0.8077, 0.9047, 0.4911], ["Hf", 0.6534, 0.6168, 0.3731], ["O", 0.5991, 0.3785, 0.8042], ["O", 0.8734, 0.1174, 0.8293], ["O", 0.3828, 0.8881, 0.0954], ["Y", 0.4365, 0.4316, 0.8906], ["O", 0.9316, 0.7306, 0.1401], ["Y", 0.9053, 0.6186, 0.4977], ["O", 0.9243, 0.0684, 0.139], ["Y", 0.7329, 0.0616, 0.7154], ["O", 0.2851, 0.3905, 0.0106], ["O", 0.3772, 0.12, 0.3344], ["Y", 0.2854, 0.9743, 0.234], ["O", 0.7575, 0.8732, 0.6792], ["O", 0.977, 0.7934, 0.5593], ["O", 0.594, 0.686, 0.2172], ["O", 0.1167, 0.304, 0.362], ["Y", 0.2088, 0.3602, 0.6961], ["O", 0.5784, 0.8307, 0.9892], ["O", 0.2919, 0.5133, 0.793], ["O", 0.3401, 0.1303, 0.1017], ["Y", 0.3741, 0.6533, 0.6823], ["Y", 0.6949, 0.3103, 0.4503], ["O", 0.8013, 0.2572, 0.1088], ["Y", 0.2425, 0.2016, 0.9521], ["O", 0.318, 0.0211, 0.8736], ["Hf", 0.9384, 0.8985, 0.1836], ["O", 0.7755, 0.7319, 0.4217], ["O", 0.6747, 0.9702, 0.366], ["Hf", 0.4675, 0.2072, 0.1948], ["O", 0.2935, 0.3361, 0.5223], ["O", 0.5153, 0.6249, 0.4676], ["Y", 0.156, 0.5282, 0.9334], ["O", 0.4843, 0.5722, 0.0022], ["O", 0.8136, 0.3262, 0.6257], ["O", 0.4361, 0.8928, 0.3318], ["O", 0.0204, 0.5902, 0.8278], ["O", 0.7531, 0.5044, 0.471], ["O", 0.9508, 0.9272, 0.3531], ["Y", 0.3555, 0.7262, 0.407], ["O", 0.8597, 0.3745, 0.9249], ["O", 0.0555, 0.8693, 0.8169], ["O", 0.1126, 0.1981, 0.6332], ["O", 0.5369, 0.3211, 0.0527], ["O", 0.3984, 0.0989, 0.5871], ["Y", 0.5208, 0.0487, 0.4407], ["Y", 0.11, 0.6718, 0.1989], ["Y", 0.9247, 0.7392, 0.7663], ["Y", 0.4931, 0.0065, 0.947], ["O", 0.098, 0.0815, 0.9171], ["O", 0.113, 0.9013, 0.1375], ["Y", 0.1774, 0.8955, 0.9528], ["Y", 0.745, 0.1082, 0.2263], ["O", 0.5476, 0.3705, 0.5623], ["Y", 0.7495, 0.7186, 0.0703], ["O", 0.0251, 0.5868, 0.3607], ["Y", 0.6863, 0.2786, 0.9444], ["O", 0.8356, 0.5841, 0.6809], ["O", 0.0459, 0.4316, 0.5938], ["Y", 0.9533, 0.2487, 0.5375], ["Y", 0.0261, 0.1636, 0.2721], ["O", 0.6082, 0.1439, 0.8453], ["Y", 0.6257, 0.7862, 0.7996], ["O", 0.3524, 0.2761, 0.798], ["O", 0.9003, 0.0605, 0.5865], ["O", 0.0905, 0.3406, 0.8532], ["O", 0.7821, 0.7325, 0.8892], ["O", 0.5498, 0.6219, 0.7334], ["O", 0.1729, 0.9749, 0.5927], ["Y", 0.6637, 0.4962, 0.6602], ["O", 0.3508, 0.7792, 0.825], ["O", 0.2942, 0.5705, 0.5289], ["O", 0.7645, 0.8927, 0.1551], ["Y", 0.935, 0.4357, 0.7572], ["Y", 0.3961, 0.728, 0.002], ["Hf", 0.0949, 0.8964, 0.4618], ["O", 0.1905, 0.8071, 0.3564], ["O", 0.0995, 0.2456, 0.1124], ["Y", 0.0324, 0.0434, 0.7349], ["O", 0.5971, 0.4536, 0.3314], ["O", 0.538, 0.9494, 0.7607], ["Y", 0.3496, 0.9402, 0.6987]]}, "run_times": ["r²SCAN and HSE06 on the channel's crystal in our DFT code (8 atoms): 52 s on 16 vCPUs (AMD EPYC).", "melt, quench and vibrations of the glass with PET-MAD, 6 runs (102 atoms): 1,525 to 1,653 s each on 4 vCPUs (AMD EPYC).", "r²SCAN relaxation of the glass in our DFT code, 6 runs (102 atoms): 103 to 610 s each on 16 vCPUs (AMD EPYC, Intel Xeon).", "levels of the glass in our DFT code, once with HSE06 and twice with dielectric-dependent PBE0, 6 runs (102 atoms): 237 to 523 s each on 16 vCPUs (AMD EPYC).", "melt and quench of the insulator on the channel with PET-MAD, 10 runs (248 atoms): 1,187 to 2,760 s each on 16 vCPUs (AMD EPYC).", "r²SCAN relaxation of the stack in our DFT code, 10 runs (248 atoms): 306 to 734 s each on 16 vCPUs (AMD EPYC, Intel Xeon)."]}